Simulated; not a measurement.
{"formula": "EuFe2As2", "space_group": "I4/mmm", "property": "Bader charges", "method": {"name": "r²SCAN, with Bader's analysis of the density", "program": "our DFT code", "known_error": "In our tests on over 100 crystals, our DFT code's and VASP's mean charges of an element differed by 0.01 e in the median, and by about 0.3 e at most, in perchlorates, where our DFT code's match a calculation with all the electrons."}, "notes": ["A Bader charge is not an oxidation state: in a salt it's usually smaller, and in an alloy it also counts how the atoms share the space.", "Our own script averages the atoms' charges, and gives any maximum of the density on a bond between two like atoms of a non-metal or metalloid to those atoms.", "Electrons between the atoms, as in an electride, count as an atom's unless the density has a maximum there.", "The remaining notes are on the crystal's structure and ground state.", "r²SCAN can make the volume of a compound of divalent Eu 5% too small.", "r²SCAN puts europium's filled 4f states too high, which often closes a gap.", "In square sheets of Fe in tetrahedra, r²SCAN gives moments that are too large, and often a gap. Real crystals with such sheets are mostly metals, with smaller moments or, as in FeSe and LiFeAs, no magnetic order.", "r²SCAN can give a metal moments that are too large, or that the real one lacks, and can choose the wrong order."], "caution": "The crystal's structure or ground state is in some doubt; see the notes after the results.", "values": {"mean_charges_e": {"Eu": 1.4, "Fe": 0.47, "As": -1.17}, "mean_basin_volumes_Å3": {"Eu": 20.3, "Fe": 12.9, "As": 24.6}}, "structure": {"cell": {"a": 3.932, "c": 12.344}, "sites": [["Eu", "2a", 0, 0, 0], ["Fe", "4d", 0, 0.5, 0.25], ["As", "4e", 0, 0, 0.3648]], "relaxed_in": "r²SCAN", "starting_structure": "a measured one from the Crystallography Open Database"}, "ground_state": {"method": "r²SCAN", "program": "our DFT code", "energy_above_hull_meV_per_atom": 0, "magnetic_order": "antiferromagnetic"}, "notes_on_the_results": {"notes": ["The remaining notes are on the crystal's structure and ground state.", "In its magnetic order, a distortion strains the crystal by up to 2.0%, which is averaged out in the structure that is given."]}, "run_times": {"this_property": ["Our DFT code, r²SCAN single point with Bader charges (10 atoms, 512 k-points, spin-polarised): 70 s on 16 vCPUs (AMD EPYC)."]}}